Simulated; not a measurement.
{"formula": "IrSe2F", "space_group": "C2/m", "property": "Bader charges", "method": {"name": "r²SCAN, with Bader's analysis of the density", "program": "our DFT code", "known_error": "In our tests on over 100 crystals, our DFT code's and VASP's mean charges of an element differed by 0.01 e in the median, and by about 0.3 e at most, in perchlorates, where our DFT code's match a calculation with all the electrons."}, "notes": ["A Bader charge is not an oxidation state: in a salt it's usually smaller, and in an alloy it also counts how the atoms share the space.", "Our own script averages the atoms' charges, and gives any maximum of the density on a bond between two like atoms of a non-metal or metalloid to those atoms.", "The values leave out spin–orbit coupling."], "caution": "The crystal's structure or ground state is in some doubt; see the notes after the results.", "structure": {"cell": {"a": 6.449, "b": 10.098, "c": 4.635, "beta": 95.23}, "sites": [["Ir", "4g", 0, 0.1685, 0], ["Se", "8j", 0.1952, 0.328, 0.291], ["F", "4i", 0.1374, 0, 0.2235]], "relaxed_in": "r²SCAN", "starting_structure": "a calculated one from the Alexandria database"}, "values": {"mean_charges_e": {"Ir": 0.62, "Se": 0.03, "F": -0.68}, "mean_basin_volumes_Å3": {"Ir": 16.5, "Se": 22.9, "F": 12.9}}, "ground_state": {"method": "r²SCAN", "program": "our DFT code", "energy_above_hull_meV_per_atom": 34, "magnetic_order": "none"}, "notes_on_the_results": {"notes": ["The remaining notes are on the crystal's structure and ground state.", "In r²SCAN, a gap as narrow as this crystal's is often half the real one, or less."]}, "run_times": {"this_property": ["Our DFT code, r²SCAN single point with Bader charges (8 atoms, 256 k-points): 18 s on 4 vCPUs (AMD EPYC)."]}}